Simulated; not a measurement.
{"formula": "Ti4MoBi", "space_group": "C2/m", "property": "optical response and colour of a metal", "method": {"name": "r²SCAN", "program": "dft", "known_error": "In our tests on 21 metals, its reflectance near 633 nm missed the measured one by 4 percentage points in the median, but by 19 to 28 in copper, TiN and AuAl₂, and in an earlier test by 38 in VN."}, "notes": ["The spectrum is that of independent particles, without local fields or spin–orbit coupling. The free electrons' damping isn't calculated, but taken as 0.1 eV. The transitions between bands are smeared by 0.1 eV, and their lifetimes, which would smooth peaks and dips, are left out.", "A reflectance is a flat surface's at normal incidence, and the colour is that of its mirror reflection in daylight. They and ε are means over polarisations. The film is free-standing and has that mean ε, and the sunlight is AM1.5G. The sphere is far smaller than the wavelength, and a value for a range is a mean over photon energy.", "The lowest plasmon is taken as the first energy at which ε₁ rises through zero with an ε₂ under 2, or under 5 if that zero is sharp. The strongest peak of energy loss can lie far higher. Over 8 eV ε₁ often grazes zero, so the plasmon can be many eV wide, and another zero could have counted. Its energy hasn't been tested against measurement."], "structure": {"cell": {"a": 10.214, "b": 3.462, "c": 6.36, "beta": 108.72}, "sites": [["Ti", "4i", 0.3337, 0, 0.6915], ["Ti", "4i", 0.3372, 0, 0.1481], ["Mo", "2a", 0, 0, 0], ["Bi", "2c", 0, 0, 0.5]], "relaxed_in": "r²SCAN", "starting_structure": "a calculated one from the Alexandria database"}, "values": {"unscreened_plasma_energy_of_free_electrons_eV": 2.62, "least_unscreened_plasma_energy_over_polarisations_eV": 1.92, "polarisation_of_plasmon_and_onset": "in the direction in which the crystal conducts best", "lowest_plasmon_eV": 18.59, "interband_onset_eV": null, "reflectance_percent": {"450 nm": 54, "550 nm": 54, "633 nm": 55, "650 nm": 55}, "permittivity_at_633_nm": {"ε1": 4.4, "ε2": 25}, "interband_ε2": {"0.5 eV": 50, "0.75 eV": 49, "1 eV": 45, "1.25 eV": 39, "1.5 eV": 32, "2 eV": 25, "3 eV": 21, "5 eV": 9.6}, "colour_CIELAB": {"L*": 79, "a*": 0, "b*": 1, "C*": 1}, "sunlight_absorbed_by_an_opaque_piece_percent": 42, "daylight_through_a_10_nm_film_percent": 18, "width_of_hyperbolic_range_eV": 0.0, "absorption_of_a_small_sphere_in_water_um2_per_um3": {"400 to 700 nm": 11, "700 to 1350 nm": 3.8}, "mean_interband_ε2_from_800_to_2500_nm": 43}, "ground_state": {"method": "r²SCAN", "program": "dft", "energy_above_hull_meV_per_atom": 38, "magnetic_order": "none"}, "notes_on_the_results": {"notes": ["The free electrons' plasma energy is 2.62 eV (3.3 along b, 2.4 at 50° from c and 1.9 at 31° from a). The plasmon is given for light polarised in the direction in which the crystal conducts best. That polarisation's ε₁ first rises through zero at 0.48 eV, but with an ε₂ of 50 that is too damped to count as a plasmon. The lowest zero that is sharp, or has little loss, is the plasmon at 18.59 eV.", "For light polarised in the direction in which the crystal conducts best, the ε₂ of the transitions between bands is already over 1 at 0.3 eV, the lowest energy that is looked at, so no onset is given. A clear window, in which it stays under 1 just above the plasmon, is looked for only where the plasmon lies under 5 eV.", "At 633 nm, depending on the polarisation, the reflectance runs from 51 to 58%, a contrast of 7 points.", "The absorption of a small sphere of it in water has no strong, clear peak between 0.5 and 5 eV, but rises to 54 μm² per μm³ by 5 eV. The sphere's plasmon needs ε₁ near −3.5 and a small ε₂.", "From 3.55 eV to 3.93 eV, ε₁ is negative for one polarisation and positive for another, and that is the widest of several such stretches. But to count as hyperbolic it has to be larger in size than ε₂ in both, and no such range is 0.05 eV wide. Within that stretch it comes nearest at 3.80 eV, where ε is −3.8 + 19i along b and 0.54 + 15i nearly perpendicular to the bc plane."]}, "run_times": {"this_property": ["r²SCAN single point with independent-particle optics (6 atoms, 600 k-points, 97 bands, k·p interpolation between the k-points): 1.9 min on 4 vCPUs (AMD EPYC)."]}}